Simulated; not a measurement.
{"material": "amorphous Ti₀.₈Hf₀.₂O₁.₂₂N₀.₅₂ on Si", "family": "amorphous insulators on silicon, germanium and other cubic channels", "design": {"channel": "Si", "host": "Ti", "guest": "Hf", "share": 0.2, "nitrogen": 0.3}, "what": "one cell of amorphous Ti₀.₈Hf₀.₂O₁.₂₂N₀.₅₂", "formula": "Hf8Ti31N20O48", "method": "Quenched from the melt with the learned potential PET-MAD, which also gave the vibrations, and relaxed with its cell in r²SCAN (our DFT code). The gap with vibrations is from one snapshot, so its difference from the gap at rest is noisy. A gap is at Γ. It passes over one filled level for every 20 anions, and up to as many empty ones that are spread over fewer than ten atoms. Our DFT code is version 0.2.0, and VASP is version 6.6.1, in our patched build r10. PET-MAD gives forces in two ways, as the gradient of its energy and by a quicker direct prediction, which needn't agree with it. This cell was quenched with the gradient, and the glasses in the method's own check against measurements with the direct forces. The optical permittivity is from r²SCAN in VASP.", "check_against_measurements": {"summary": "This method failed its check, against internal photoemission from one group on 12 channels and photoemission from seven groups on silicon. Between channels, a change in the insulator's conduction edge over the channel's valence edge was 0.68 eV off (root mean square), where 0.5 was allowed and predicting no change gives 0.70. A change of insulator was 0.69 eV off for electrons, against 0.64, and 0.87 for holes, against 0.92. Without silica, both were about twice as far off as predicting no change. Against internal photoemission, the conduction edges of insulators other than silica lay 0.5 eV too low on silicon, on average, and 0.5 eV too high on germanium. Barriers for holes were 0.7 eV too high on average, and Al₂O₃'s and HfO₂'s on silicon 0.9 to 2.3 eV too high. Nine of the alloy channels weren't compared, SiGe among them. The channel's gap, which the barrier for electrons subtracts, is unchecked, as are the density, the permittivity and the bonds.", "properties": {}}, "caveats": ["By our own rule, a cell is partly crystallised if its cations' strongest Bragg peak is over half a perfect crystal's. Glassy ones have 0.15 to 0.4 of it, and some lie between.", "The hybrid's gaps of these glasses can miss those of real films by about 2 eV either way. Silica's is 9.9 eV against a measured 8.9 (Afanas'ev and Stesmans, 2000)."], "quench_ps": 13.8, "partly_crystallised": false, "density_g_cm3": 4.933, "optical_permittivity_zz": 5.938, "gap_ev": {"r2scan": 2.265, "hse06": 3.167, "dielectric_dependent_pbe0": 3.274, "dielectric_dependent_pbe0_with_vibrations": 2.996}, "cations": {"Hf": {"anions_around": 6.375, "median_bond_angstrom": 2.107}, "Ti": {"anions_around": 5.452, "median_bond_angstrom": 1.969}}, "largest_force_left_ev_angstrom": 0.047, "structure_from_learned_potential": {"lattice_angstrom": [[10.973, 0.0, 0.0], [0.0, 10.973, 0.0], [0.0, 0.0, 10.973]], "sites_fractional": [["Ti", 0.5038, 0.5192, 0.588], ["Hf", 0.8414, 0.399, 0.2792], ["Ti", 0.84, 0.8919, 0.5084], ["O", 0.3445, 0.5858, 0.5533], ["Ti", 0.1435, 0.1187, 0.9221], ["O", 0.0595, 0.1441, 0.4769], ["Ti", 0.5852, 0.0968, 0.8606], ["Ti", 0.141, 0.7848, 0.2967], ["O", 0.5065, 0.9306, 0.4476], ["N", 0.2159, 0.1301, 0.0849], ["O", 0.8543, 0.5187, 0.4395], ["Ti", 0.8776, 0.1351, 0.0253], ["Ti", 0.4419, 0.0993, 0.4222], ["O", 0.2023, 0.3255, 0.2227], ["O", 0.4941, 0.9933, 0.9582], ["N", 0.7161, 0.8963, 0.9186], ["O", 0.7306, 0.7695, 0.3888], ["N", 0.0327, 0.1495, 0.738], ["Hf", 0.8022, 0.8512, 0.2298], ["Ti", 0.3049, 0.586, 0.3773], ["Hf", 0.1791, 0.321, 0.4171], ["Ti", 0.7669, 0.9369, 0.7457], ["O", 0.0831, 0.6512, 0.0184], ["O", 0.0029, 0.3141, 0.3311], ["Ti", 0.9598, 0.6248, 0.126], ["N", 0.2083, 0.9007, 0.1992], ["O", 0.4358, 0.6938, 0.3138], ["Ti", 0.8488, 0.1933, 0.7352], ["Ti", 0.0625, 0.2595, 0.1586], ["O", 0.1089, 0.8632, 0.6561], ["N", 0.9272, 0.7416, 0.5261], ["Ti", 0.6276, 0.267, 0.4954], ["N", 0.4813, 0.1825, 0.5677], ["N", 0.872, 0.0136, 0.6251], ["O", 0.088, 0.9187, 0.398], ["O", 0.2502, 0.0756, 0.6383], ["Ti", 0.3154, 0.972, 0.0822], ["O", 0.236, 0.2331, 0.8295], ["Ti", 0.0109, 0.5396, 0.5116], ["Ti", 0.156, 0.036, 0.3027], ["O", 0.5989, 0.9991, 0.7206], ["O", 0.3491, 0.4254, 0.3634], ["O", 0.2591, 0.7091, 0.81], ["N", 0.1101, 0.4566, 0.8598], ["Ti", 0.5408, 0.8376, 0.6583], ["Ti", 0.357, 0.2039, 0.6821], ["O", 0.6263, 0.85, 0.1857], ["N", 0.3475, 0.517, 0.9786], ["N", 0.7259, 0.8218, 0.6302], ["O", 0.6761, 0.3747, 0.2015], ["Ti", 0.9756, 0.4103, 0.9501], ["O", 0.4147, 0.0488, 0.188], ["O", 0.9966, 0.0155, 0.959], ["O", 0.5213, 0.7859, 0.8138], ["N", 0.4758, 0.2216, 0.8344], ["O", 0.2383, 0.6401, 0.2225], ["O", 0.9811, 0.7319, 0.2567], ["N", 0.3849, 0.8061, 0.0251], ["O", 0.5209, 0.5271, 0.1883], ["O", 0.8369, 0.9866, 0.3608], ["Ti", 0.5207, 0.3714, 0.279], ["O", 0.2471, 0.3153, 0.599], ["O", 0.4433, 0.3116, 0.1343], ["Ti", 0.7761, 0.4837, 0.7989], ["Ti", 0.0882, 0.0407, 0.62], ["Ti", 0.8783, 0.8833, 0.9668], ["N", 0.5543, 0.6952, 0.5376], ["O", 0.5829, 0.6726, 0.0262], ["O", 0.7286, 0.2433, 0.6359], ["O", 0.9888, 0.4502, 0.1338], ["O", 0.8564, 0.756, 0.0715], ["O", 0.8667, 0.5987, 0.701], ["Hf", 0.67, 0.5212, 0.0765], ["Ti", 0.5531, 0.7865, 0.3849], ["Ti", 0.3344, 0.2044, 0.1909], ["Ti", 0.9228, 0.1463, 0.373], ["O", 0.7887, 0.2531, 0.3961], ["N", 0.5764, 0.4276, 0.4633], ["O", 0.436, 0.4383, 0.7289], ["O", 0.1346, 0.5169, 0.405], ["N", 0.0173, 0.107, 0.2327], ["N", 0.8908, 0.3594, 0.7955], ["O", 0.2268, 0.7403, 0.4373], ["O", 0.8017, 0.5701, 0.1983], ["N", 0.0244, 0.2459, 0.9823], ["Ti", 0.4596, 0.3905, 0.8819], ["Hf", 0.2484, 0.7385, 0.6171], ["Hf", 0.3974, 0.6389, 0.1154], ["Ti", 0.205, 0.5827, 0.9179], ["N", 0.2814, 0.1542, 0.3647], ["O", 0.251, 0.9716, 0.902], ["O", 0.1001, 0.6204, 0.6439], ["O", 0.8343, 0.5306, 0.9561], ["N", 0.7699, 0.1314, 0.8775], ["O", 0.8603, 0.2551, 0.1416], ["Ti", 0.9824, 0.7408, 0.6827], ["Hf", 0.1045, 0.3236, 0.7259], ["N", 0.5411, 0.2105, 0.3455], ["O", 0.3705, 0.8653, 0.6663], ["Hf", 0.7479, 0.6418, 0.55], ["O", 0.9127, 0.8353, 0.8084], ["Ti", 0.5821, 0.8432, 0.0117], ["Ti", 0.3567, 0.8431, 0.86], ["O", 0.6572, 0.5285, 0.6752], ["O", 0.0286, 0.387, 0.5659], ["O", 0.6221, 0.4357, 0.9121], ["O", 0.8292, 0.9902, 0.1105]]}, "structure_after_r2scan": {"lattice_angstrom": [[10.974, 0.261, 0.383], [0.261, 11.125, -0.079], [0.383, -0.079, 10.939]], "sites_fractional": [["Ti", 0.508, 0.5212, 0.5947], ["Hf", 0.8454, 0.4093, 0.2921], ["Ti", 0.8626, 0.8874, 0.4908], ["O", 0.3498, 0.5931, 0.5527], ["Ti", 0.1484, 0.1051, 0.921], ["O", 0.026, 0.1359, 0.4675], ["Ti", 0.5834, 0.0968, 0.8846], ["Ti", 0.1367, 0.7933, 0.3077], ["O", 0.5044, 0.9272, 0.4319], ["N", 0.2294, 0.1338, 0.0627], ["O", 0.8599, 0.5238, 0.4425], ["Ti", 0.8799, 0.1401, 0.0273], ["Ti", 0.4528, 0.0953, 0.3878], ["O", 0.2044, 0.3343, 0.205], ["O", 0.4834, 0.9939, 0.9771], ["N", 0.7053, 0.9077, 0.9261], ["O", 0.7421, 0.779, 0.3912], ["N", 0.0124, 0.15, 0.7221], ["Hf", 0.801, 0.8577, 0.2278], ["Ti", 0.3156, 0.5988, 0.3809], ["Hf", 0.1837, 0.3438, 0.4027], ["Ti", 0.7604, 0.9355, 0.7411], ["O", 0.0869, 0.6247, 0.0134], ["O", 0.0096, 0.3254, 0.3305], ["Ti", 0.9534, 0.6287, 0.1249], ["N", 0.2103, 0.9159, 0.2303], ["O", 0.4499, 0.6849, 0.3159], ["Ti", 0.8364, 0.2057, 0.7452], ["Ti", 0.0658, 0.2584, 0.1581], ["O", 0.1012, 0.8635, 0.6647], ["N", 0.9377, 0.7287, 0.5226], ["Ti", 0.6178, 0.2552, 0.5026], ["N", 0.4705, 0.1557, 0.5524], ["N", 0.8707, 0.9999, 0.6164], ["O", 0.0491, 0.9125, 0.4209], ["O", 0.2239, 0.0419, 0.5569], ["Ti", 0.3172, 0.9714, 0.0917], ["O", 0.234, 0.1855, 0.7896], ["Ti", 0.0153, 0.5531, 0.5146], ["Ti", 0.1532, 0.0464, 0.3513], ["O", 0.5941, 0.0018, 0.7333], ["O", 0.3489, 0.4336, 0.3564], ["O", 0.2625, 0.7016, 0.8115], ["N", 0.1229, 0.4361, 0.8506], ["Ti", 0.5422, 0.8428, 0.6644], ["Ti", 0.3162, 0.1521, 0.629], ["O", 0.6271, 0.852, 0.1931], ["N", 0.3492, 0.5142, 0.9788], ["N", 0.7291, 0.8231, 0.6313], ["O", 0.6892, 0.3853, 0.2068], ["Ti", 0.9808, 0.4127, 0.9477], ["O", 0.4112, 0.0477, 0.1983], ["O", 0.9968, 0.0172, 0.9573], ["O", 0.5237, 0.7833, 0.8161], ["N", 0.4923, 0.2336, 0.8787], ["O", 0.2445, 0.6559, 0.2286], ["O", 0.9826, 0.741, 0.2454], ["N", 0.3828, 0.8056, 0.0346], ["O", 0.512, 0.5096, 0.1747], ["O", 0.832, 0.994, 0.3554], ["Ti", 0.5264, 0.3658, 0.2802], ["O", 0.2406, 0.2941, 0.5789], ["O", 0.4598, 0.2935, 0.1477], ["Ti", 0.7782, 0.494, 0.7994], ["Ti", 0.0496, 0.0299, 0.6072], ["Ti", 0.8689, 0.8963, 0.9658], ["N", 0.5601, 0.7005, 0.5412], ["O", 0.5841, 0.6769, 0.0396], ["O", 0.7152, 0.2329, 0.6456], ["O", 0.9745, 0.445, 0.1307], ["O", 0.8634, 0.7651, 0.063], ["O", 0.8651, 0.6096, 0.7092], ["Hf", 0.6767, 0.5259, 0.0817], ["Ti", 0.5611, 0.7832, 0.3831], ["Ti", 0.3291, 0.2078, 0.1804], ["Ti", 0.9074, 0.151, 0.3489], ["O", 0.7882, 0.2687, 0.4075], ["N", 0.563, 0.4132, 0.4695], ["O", 0.4454, 0.4445, 0.7318], ["O", 0.1383, 0.5356, 0.4007], ["N", 0.0523, 0.1105, 0.2385], ["N", 0.8931, 0.3644, 0.7921], ["O", 0.2291, 0.7525, 0.4435], ["O", 0.7981, 0.5855, 0.2038], ["N", 0.0198, 0.2448, 0.9821], ["Ti", 0.4757, 0.3978, 0.8855], ["Hf", 0.2501, 0.749, 0.6228], ["Hf", 0.397, 0.6345, 0.1116], ["Ti", 0.2111, 0.5645, 0.9046], ["N", 0.2831, 0.172, 0.3558], ["O", 0.2459, 0.9554, 0.9092], ["O", 0.1046, 0.6264, 0.6504], ["O", 0.8408, 0.5363, 0.9572], ["N", 0.7693, 0.1407, 0.8958], ["O", 0.8738, 0.2321, 0.1808], ["Ti", 0.9799, 0.7435, 0.6827], ["Hf", 0.0973, 0.3124, 0.7138], ["N", 0.567, 0.2029, 0.3415], ["O", 0.3689, 0.8697, 0.6783], ["Hf", 0.7519, 0.6488, 0.5545], ["O", 0.9042, 0.8438, 0.8078], ["Ti", 0.5766, 0.8478, 0.0233], ["Ti", 0.3537, 0.8265, 0.8683], ["O", 0.667, 0.5263, 0.6692], ["O", 0.0409, 0.398, 0.5624], ["O", 0.6352, 0.4494, 0.9136], ["O", 0.827, 0.9981, 0.1134]]}, "run_times": ["r²SCAN and HSE06 on the channel's crystal in our DFT code (8 atoms): 26 s on 16 vCPUs (Intel Xeon).", "melt and quench of the insulator on the channel with PET-MAD, 10 runs (225 atoms): 526 to 1,577 s each on 16 vCPUs (AMD EPYC, Intel Xeon).", "r²SCAN relaxation of the stack in our DFT code, 10 runs (225 atoms): 147 to 500 s each on 16 vCPUs (Intel Xeon).", "melt, quench and vibrations of the glass with PET-MAD, on its energy's gradient, 6 runs (107 atoms): 3,685 to 4,934 s each on 4 vCPUs (AMD EPYC).", "r²SCAN relaxation of the glass in our DFT code, 5 runs (107 atoms): 174 to 924 s each on 16 vCPUs (AMD EPYC, Intel Xeon).", "levels of the glass in our DFT code, once with HSE06 and twice with dielectric-dependent PBE0, 5 runs (107 atoms): 332 to 350 s each on 16 vCPUs (AMD EPYC).", "r²SCAN relaxation of the glass in our DFT code, with no result: 297 s on 16 vCPUs (AMD EPYC)."]}